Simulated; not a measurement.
{"formula": "TaNbFe2Sb2", "space_group": "Pm", "property": "band gap", "method": {"name": "HSE06, without phonons or spin–orbit coupling, but for the values that name the coupling", "program": "dft", "known_error": "In our tests on eight compounds of Cr, Fe, Co or Ni without moments, HSE06's gap was always wider than the measured one, by 0.5 to 2.3 eV, about as much as it lay above plain r²SCAN's."}, "notes": ["HSE06's band edges were sought on its k-mesh, at points where the ground state's bands lie at or near their edges, and where its own levels pointed to a narrower gap. So a place that symmetry doesn't fix is usually taken from those bands, and is only rough.", "The change that spin–orbit coupling makes to the gap is from HSE06 made self-consistent with it.", "Coordinates of k are in the reciprocal axes of the conventional cell."], "structure": {"cell": {"a": 8.371, "b": 4.185, "c": 12.556, "beta": 109.47}, "sites": [["Ta", "1a", 0, 0, 0], ["Ta", "1a", 0.25, 0, 0.5], ["Ta", "1a", 0.5, 0, 0], ["Ta", "1b", 0.125, 0.5, 0.75], ["Nb", "1a", 0.75, 0, 0.5], ["Nb", "1b", 0.375, 0.5, 0.25], ["Nb", "1b", 0.6251, 0.5, 0.7501], ["Nb", "1b", 0.875, 0.5, 0.25], ["Fe", "1a", 0.1876, 0, 0.8751], ["Fe", "1a", 0.4371, 0, 0.3751], ["Fe", "1a", 0.6877, 0, 0.8753], ["Fe", "1a", 0.9381, 0, 0.3752], ["Fe", "1b", 0.0623, 0.5, 0.1246], ["Fe", "1b", 0.3121, 0.5, 0.625], ["Fe", "1b", 0.5622, 0.5, 0.1245], ["Fe", "1b", 0.8131, 0.5, 0.6252], ["Sb", "1a", 0.1249, 0, 0.2499], ["Sb", "1a", 0.3746, 0, 0.75], ["Sb", "1a", 0.6248, 0, 0.2497], ["Sb", "1a", 0.8757, 0, 0.7503], ["Sb", "1b", 0.0006, 0.5, 0.5003], ["Sb", "1b", 0.2499, 0.5, 0.9997], ["Sb", "1b", 0.4995, 0.5, 0.5001], ["Sb", "1b", 0.75, 0.5, 0]], "relaxed_in": "r²SCAN", "starting_structure": "a calculated one from the Open Quantum Materials Database"}, "values": {"band_gap_eV": 1.36, "gap_type": "indirect", "valence_top_at": "zone-boundary point k = (0, 0, 0.5)", "conduction_bottom_at": "zone-boundary point k = (0, 0.5, 0.5)", "least_direct_gap_eV": 1.56, "least_direct_gap_at": "near k = (0, 0, 0.23)", "band_gap_with_spin_orbit_eV": 1.35, "least_direct_gap_with_spin_orbit_eV": 1.53}, "ground_state": {"method": "r²SCAN", "program": "dft", "energy_above_hull_meV_per_atom": 0, "band_gap_eV": 0.84, "band_gap_with_spin_orbit_eV": 0.83, "magnetic_order": "none"}, "run_times": {"this_property": ["HSE06 single point with band energies (24 atoms, 50 k-points, bands at 8 k-points): 74 s on 32 vCPUs (AMD EPYC).", "HSE06 single point with band energies (24 atoms, 12 k-points, bands at 3 k-points): 37 s on 16 vCPUs (AMD EPYC).", "HSE06+SOC single point with band energies (24 atoms, 12 k-points, bands at 3 k-points): 3.6 min on 32 vCPUs (AMD EPYC).", "Together these used 2.7 vCPU-hours."]}}